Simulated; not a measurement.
{"formula": "Ni4SiB", "space_group": "Pnma", "property": "electric field gradients and quadrupole couplings", "method": {"name": "r²SCAN", "program": "our DFT code", "known_error": "In our tests on 74 crystals, 83 quadrupole couplings of various elements lay typically 10% from the measured ones, and within 25% four times in five, though small ones can be far off."}, "notes": ["The gradients are for atoms at rest. Vzz is the tensor's principal value of largest size. A coupling is the size of eQVzz/h, for the isotope's tabulated quadrupole moment Q (Stone, IAEA, INDC(NDS)-0833, 2021). A site's number counts its element's sites in the structure's order.", "The gradient at Ni1, Ni2, Ni3 and Ni4 is less sure than the known error says. In our repeats of gradients over 0.3 × 10²¹ V/m² that passed our other checks, our DFT code's and VASP's sizes differed by over a quarter at 17 of 48 sites of Ni and 12 of 44 of Ir, against 4% of all others."], "caution": "Some of these results are doubtful; see the notes after them.", "structure": {"cell": {"a": 5.986, "b": 2.788, "c": 13.946}, "sites": [["Ni", "4c", 0.0031, 0.25, 0.0678], ["Ni", "4c", 0.358, 0.25, 0.9563], ["Ni", "4c", 0.3742, 0.25, 0.1492], ["Ni", "4c", 0.4462, 0.25, 0.7118], ["Si", "4c", 0.2444, 0.25, 0.3162], ["B", "4c", 0.2512, 0.25, 0.5564]], "relaxed_in": "r²SCAN", "starting_structure": "a calculated one from the Alexandria database"}, "values": {"sites": {"Ni1": {"Vzz_1e21_V_per_m2": 3.24, "asymmetry": 0.79, "isotope": "61Ni", "quadrupole_coupling_size_MHz": 12.7, "highest_NQR_line_MHz": 6.96}, "Ni2": {"Vzz_1e21_V_per_m2": -2.97, "asymmetry": 0.71, "isotope": "61Ni", "quadrupole_coupling_size_MHz": 11.6, "highest_NQR_line_MHz": 6.29}, "Ni3": {"Vzz_1e21_V_per_m2": 1.89, "asymmetry": 0.27, "isotope": "61Ni", "quadrupole_coupling_size_MHz": 7.4, "highest_NQR_line_MHz": 3.74}, "Ni4": {"Vzz_1e21_V_per_m2": 3.59, "asymmetry": 0.75, "isotope": "61Ni", "quadrupole_coupling_size_MHz": 14.1, "highest_NQR_line_MHz": 7.67}, "Si": {"Vzz_1e21_V_per_m2": 4.11, "asymmetry": 0.71}, "B": {"Vzz_1e21_V_per_m2": 0.2, "asymmetry": 0.85, "Vzz_axis": "at 62° to its shortest bond (to Ni)", "isotope": "11B", "quadrupole_coupling_size_MHz": 0.197, "highest_NQR_line_MHz": 0.11}}}, "ground_state": {"method": "r²SCAN", "program": "our DFT code", "energy_above_hull_meV_per_atom": 24, "magnetic_order": "none"}, "notes_on_the_results": {"notes": ["By Löwdin's projections, B's p orbital along the axis of Vzz holds 0.96 electrons, and the two across it 0.95 each on average. These counts move charge from anions to cations, so they compare only between sites with like neighbours, and to about 0.03 electron. In our tests an imbalance of under 0.2 electron followed the gradient poorly.", "At Ni1, Ni2, Ni3, Ni4 and Si, a coarser mesh of k-points may change the gradient by up to a quarter, or by 0.04 × 10²¹ V/m² where it is small.", "Where the asymmetry is near 1, Vzz's sign and axis say little."]}, "run_times": {"this_property": ["Our DFT code, r²SCAN single point with electric field gradients, 2 runs (24 atoms): 45 s (378 k-points) and 61 s (816 k-points) on 16 vCPUs (Intel Xeon).", "Our DFT code, r²SCAN single point (24 atoms, 378 k-points): 39 s on 16 vCPUs (Intel Xeon).", "Together these used 39 vCPU-minutes."]}}